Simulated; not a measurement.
{"formula": "Rb4AmO4", "space_group": "C2/m", "property": "relaxed structure and formation energy", "method": {"name": "r²SCAN", "program": "dft", "known_error": "On compounds of Pa to Cm in our tests, with or without rVV10, it missed over 50 measured formation enthalpies by 0.07 to 0.08 eV per atom and 147 volumes by 2.2% on average."}, "notes": ["DFT took every step of the relaxation. No distortion of lower symmetry was looked for, except any that an order of spins or orbitals brings, so the crystal may be unstable against one.", "The values with spin–orbit coupling rest on a further run, with no atom moved and the spins started along c. All the others leave it out. With Pa to Cm we haven't tested the coupling's effect on the formation energy against measurement, and it can differ much between functionals and between programs.", "The hull is built from a list of measured and predicted phases of these elements, in the same method. Most of those were relaxed by a learned potential and then loosely by DFT, which in a few left the potential's cell as it was.", "In our tests the cohesive energies of Th to Cm missed by up to 1 eV per atom.", "The density takes Am's mass number as 243.", "A label such as Rb1 counts that element's sites, in the structure's order.", "The formation energy is relative to bcc Rb, distorted double hcp Am (antiferromagnetic in r²SCAN, unlike the real metal) and O₂ molecules.", "Nearly all the compounds of Am from which the hull is built are copies of like elements' compounds, so a missing competing phase is likelier than usual.", "A partly filled 5f shell has several states in r²SCAN, and a calculation can end in one that is up to 0.1 eV per atom above the lowest, with another gap and another ranking of the magnetic orders. In our tests against measurement, r²SCAN bound trivalent americium too weakly, by about 0.8 eV for each Am atom, and tetravalent by 0.4. So it can make americium divalent where it really isn't.", "The moments on americium are the spins alone, without the orbital moment, which opposes the spin and is usually as large or larger. The real moments on americium, and their order, may be quite different, or they may vanish.", "Americium has no stable isotope, so this crystal is radioactive.", "r²SCAN can give a metal moments that are too large, or that the real one lacks, and can choose the wrong order."], "caution": "Some of these results are doubtful; see the notes after them.", "structure": {"cell": {"a": 13.116, "b": 3.715, "c": 9.395, "beta": 121.31}, "sites": [["Rb", "4i", 0.206, 0, 0.8166], ["Rb", "4i", 0.3874, 0, 0.6021], ["Am", "2a", 0, 0, 0], ["O", "4i", 0.1633, 0, 0.2437], ["O", "4i", 0.4313, 0, 0.0809]], "relaxed_in": "r²SCAN", "before_relaxation": {"source": "a guess, made by putting other elements into another crystal's structure, with its cell estimated from like compounds, by learned potentials and a fit to DFT's volumes", "space_group": "C2/m", "cell": {"a": 13.132, "b": 3.699, "c": 9.606, "beta": 121.2}, "sites": [["Rb", "4i", 0.2078, 0, 0.8242], ["Rb", "4i", 0.3834, 0, 0.6137], ["Am", "2a", 0, 0, 0], ["O", "4i", 0.1659, 0, 0.2369], ["O", "4i", 0.433, 0, 0.0831]]}}, "values": {"formation_energy_eV_per_atom": -1.841, "energy_above_hull_meV_per_atom": 7, "cohesive_energy_eV_per_atom": 3.69, "band_gap_eV": 0.0, "states_at_fermi_level_per_eV_per_atom": 0.04, "unenhanced_sommerfeld_coefficient_mJ_per_K2_per_mol_of_atoms": 0.09, "density_g_per_cm3": 5.51, "volume_Å3_per_atom": 21.73, "magnetic_order": "ferromagnetic", "kind_of_order_is_decided_in_this_method": false, "net_moment_μB_per_formula_unit": 5.0, "formation_energy_with_spin_orbit_eV_per_atom": -1.886, "band_gap_with_spin_orbit_eV": 0.0, "states_at_fermi_level_with_spin_orbit_per_eV_per_atom": 0.05, "dimensions_of_bonding": 3, "is_polar": false, "nearest_neighbours_Å": {"Am–O": 2.18, "Rb–O": 2.64}, "neighbours": {"Rb1": "5 O (1 at 2.70, 2 at 2.78 and 2 at 3.07 Å)", "Rb2": "4 O (2 at 2.64, 1 at 2.68 and 1 at 3.11 Å) [RbO₄, with angles of 74, 89, 103 and 176°]", "Am": "6 O (2 at 2.18 and 4 at 2.36 Å) [AmO₆ octahedron, angles 76 to 104°]", "O1": "1 Am at 2.18 Å and 5 Rb (2 at 2.64, 2 at 2.78 and 1 at 3.11 Å)", "O2": "2 Am at 2.36 Å (104° apart) and 4 Rb (1 at 2.68, 1 at 2.70 and 2 at 3.07 Å)"}, "shortest_distances_of_other_pairs_Å": {"Rb–Rb": 3.54, "Am–Am": 3.72, "Rb–Am": 3.72}, "lowest_mixture_of_other_formulas": [{"formula": "Rb2AmO3", "space_group": "C2/m", "share_of_atoms": 0.667, "formation_energy_eV_per_atom": -2.236, "structure_is_by_analogy": true}, {"formula": "Rb2O", "space_group": "Fm-3m", "share_of_atoms": 0.333, "formation_energy_eV_per_atom": -1.059, "structure_is_from": "the Materials Project"}], "energy_above_that_mixture_meV_per_atom": 3}, "notes_on_the_results": {"notes": ["The states at the Fermi level are averaged over about 0.1 eV. Its bands overlap so little that this average may be what gives it most of them, so they and the Sommerfeld coefficient are only rough.", "Through its 6 O, Am shares edges with 2 Am. That count leaves out Rb.", "The strongest bonds, judged by their lengths, form a three-dimensional network, which would be layers without the Rb–O bonds of 3.11 Å or more.", "The crystal lies 7 meV per atom above another structure of this formula, one built by analogy with a form of Rb₄PuO₄, in space group C2/m too but 35% larger in volume. That structure has a formation energy of −1.847 eV per atom and 29.4 Å³ per atom, and is listed with 9 atoms in its primitive cell. On its own mesh of k-points, that structure's gap is zero in r²SCAN (a full calculation may find another magnetic order, and a gap that differs by about 1 eV).", "The relaxed crystal is itself among the listed phases, one built by analogy with a form of Rb₄CeO₄.", "The magnetic order is undecided, since the lowest states are too close to rank with confidence.", "Any gap is under 0.05 eV, as the valence and conduction bands touch or nearly do. r²SCAN puts the filled 5f levels of americium too high and the empty ones too low, which can close a gap, and then makes its magnetic order unreliable. Such salts are usually insulators, so the real crystal may well have a gap.", "With spin–orbit coupling any gap is at most 0.01 eV."]}, "run_times": {"relaxation_and_ground_state": ["r²SCAN single point (9 atoms, 48 k-points, spin-polarised): 27 s on 4 vCPUs (Intel Xeon).", "r²SCAN single point, 12 runs (spin-polarised): from 12 s (9 atoms, 200 k-points, light settings) to 8.7 min (36 atoms, 160 k-points) on 16 vCPUs (Intel Xeon), summing to 16 min.", "r²SCAN relaxation (9 atoms, 200 k-points, spin-polarised, 8 steps): 74 s on 16 vCPUs (Intel Xeon).", "r²SCAN single point with band energies, 3 runs (9 atoms, 640 k-points, spin-polarised): from 43 s (bands at 5 k-points) to 79 s (bands at 316 k-points) on 16 vCPUs (Intel Xeon), summing to 3.1 min.", "r²SCAN single point with density of states (9 atoms, 108 k-points, 864-point k-mesh for the density of states, spin-polarised): 15 s on 16 vCPUs (AMD EPYC).", "r²SCAN+SOC single point with density of states (9 atoms, 108 k-points, 864-point k-mesh for the density of states): 2.3 min on 16 vCPUs (Intel Xeon).", "r²SCAN+SOC single point with band energies (9 atoms, 108 k-points, bands at 17 k-points): 57 s on 16 vCPUs (Intel Xeon).", "Together these used 6.5 vCPU-hours."]}}